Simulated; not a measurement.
{"material": "amorphous Ga₀.₆Ba₀.₄O₁.₃ on 4H-SiC", "family": "amorphous insulators on GaN and silicon carbide", "design": {"channel": "4H-SiC", "host": "Ga", "guest": "Ba", "share": 0.4, "nitrogen": 0}, "what": "one cell of amorphous Ga₀.₆Ba₀.₄O₁.₃", "formula": "Ba19Ga28O61", "method": "Quenched from the melt with the learned potential PET-MAD, which also gave the vibrations, and relaxed with its cell in r²SCAN (our DFT code). The gap with vibrations is from one snapshot, so its difference from the gap at rest is noisy. A gap is at Γ. It passes over one filled level for every 20 anions, and up to as many empty ones that are spread over fewer than ten atoms. The optical permittivity is from r²SCAN in VASP.", "check_against_measurements": {"summary": "Barriers for holes were compared with 18 photoemission values from three groups, mostly of simple oxides on GaN. A change of insulator within one group's values was 0.63 eV off, against 1.03 eV for predicting no change, but among the metal oxides alone it was hardly better than predicting no change. Barriers for electrons failed the same check (1.6 eV off, no better than no change), and oxynitrides, the interface's own dipole and the other properties are unchecked.", "properties": {"barrier for holes": {"bar": "missed, with an error in a change of 0.63 eV, where 0.5 was allowed and predicting no change gives 1.03", "least_change_taken_as_resolved": "0.65 eV"}}, "failed": {"barrier for electrons": "an error in a change of 1.63 eV, against a bar of 0.50 and 1.60 for predicting no change"}}, "known_limit": "Against 12 measured cases on GaN and SiC, ten of this method's conduction edges were within about 0.8 eV, as often high as low. MgO's was about 3 eV too low, and that of an oxide of Al and Ti 1.5 eV too high. So a change in the barrier for electrons between insulators was no better than predicting none.", "caveats": ["By our own rule, a cell is partly crystallised if its cations' strongest Bragg peak is over half a perfect crystal's. Glassy ones have 0.15 to 0.4 of it, and some lie between.", "The hybrid's gaps of these glasses can miss those of real films by about 2 eV either way. Silica's is 9.9 eV against a measured 8.9 (Afanas'ev and Stesmans, 2000), and MgO's barriers on GaN are 2.3 eV for holes and 0.1 for electrons, against a measured 1.2 and 2.8 (Supardan and colleagues, 2019)."], "quench_ps": 13.8, "partly_crystallised": false, "density_g_cm3": 4.909, "optical_permittivity_zz": 3.167, "gap_ev": {"r2scan": 3.023, "hse06": 4.045, "dielectric_dependent_pbe0": 5.386, "dielectric_dependent_pbe0_with_vibrations": 5.216}, "cations": {"Ba": {"anions_around": 6.211, "median_bond_angstrom": 2.775}, "Ga": {"anions_around": 4.036, "median_bond_angstrom": 1.856}}, "largest_force_left_ev_angstrom": 0.029, "structure_from_learned_potential": {"lattice_angstrom": [[12.348, 0.0, 0.0], [0.0, 12.348, 0.0], [0.0, 0.0, 12.348]], "sites_fractional": [["O", 0.3049, 0.3255, 0.0991], ["Ba", 0.6377, 0.935, 0.4404], ["O", 0.0414, 0.0071, 0.8217], ["O", 0.4787, 0.3761, 0.2687], ["Ga", 0.6191, 0.3394, 0.2488], ["Ba", 0.848, 0.6999, 0.5688], ["O", 0.6495, 0.3304, 0.0995], ["Ga", 0.0435, 0.6895, 0.0611], ["Ba", 0.4596, 0.9205, 0.9835], ["O", 0.4112, 0.7957, 0.7731], ["O", 0.9357, 0.6797, 0.1631], ["Ga", 0.3725, 0.4278, 0.1821], ["Ga", 0.2363, 0.2415, 0.7576], ["Ga", 0.7513, 0.8168, 0.8017], ["O", 0.3182, 0.9459, 0.1574], ["O", 0.9399, 0.1811, 0.2209], ["Ba", 0.1367, 0.5951, 0.6591], ["Ba", 0.2234, 0.4749, 0.9592], ["O", 0.5275, 0.6171, 0.8932], ["O", 0.5311, 0.9931, 0.7604], ["O", 0.2998, 0.6846, 0.5079], ["O", 0.9413, 0.5922, 0.7269], ["O", 0.4688, 0.0996, 0.4391], ["O", 0.033, 0.4758, 0.2918], ["O", 0.8891, 0.2209, 0.6041], ["Ba", 0.9632, 0.2547, 0.8085], ["Ga", 0.387, 0.8025, 0.4683], ["O", 0.5306, 0.7373, 0.1203], ["O", 0.0047, 0.5732, 0.9568], ["O", 0.1019, 0.0576, 0.0634], ["O", 0.8721, 0.4519, 0.1374], ["O", 0.5404, 0.322, 0.4845], ["O", 0.8718, 0.9627, 0.1453], ["Ga", 0.6507, 0.0415, 0.8431], ["Ga", 0.5364, 0.6067, 0.0427], ["Ga", 0.3993, 0.6628, 0.838], ["Ga", 0.5278, 0.8539, 0.7], ["O", 0.2927, 0.4046, 0.5737], ["O", 0.2818, 0.5021, 0.2779], ["O", 0.0891, 0.9751, 0.2581], ["Ga", 0.7482, 0.1994, 0.6426], ["O", 0.7074, 0.5112, 0.5361], ["Ba", 0.2896, 0.0665, 0.3549], ["Ga", 0.6153, 0.403, 0.581], ["O", 0.9646, 0.7736, 0.9447], ["O", 0.1418, 0.8145, 0.0604], ["O", 0.6773, 0.5718, 0.0677], ["O", 0.3168, 0.7109, 0.9561], ["Ga", 0.1747, 0.9437, 0.138], ["Ba", 0.9266, 0.8298, 0.3177], ["O", 0.4597, 0.7925, 0.3413], ["Ga", 0.5817, 0.1922, 0.4225], ["Ga", 0.5812, 0.7353, 0.2684], ["Ba", 0.1153, 0.2928, 0.1835], ["O", 0.6952, 0.8262, 0.2698], ["O", 0.4639, 0.88, 0.5681], ["Ga", 0.9464, 0.4433, 0.0042], ["Ga", 0.9206, 0.6507, 0.8575], ["O", 0.1256, 0.3212, 0.6907], ["Ba", 0.3226, 0.7256, 0.1785], ["O", 0.0511, 0.3462, 0.9903], ["O", 0.6397, 0.1938, 0.287], ["Ga", 0.1475, 0.5656, 0.2633], ["Ga", 0.1958, 0.2873, 0.5551], ["O", 0.1501, 0.5944, 0.1153], ["O", 0.1398, 0.2477, 0.4279], ["O", 0.8414, 0.6062, 0.3609], ["Ga", 0.2138, 0.8103, 0.9246], ["Ba", 0.477, 0.1631, 0.6417], ["O", 0.7313, 0.4026, 0.3218], ["O", 0.6963, 0.9098, 0.9032], ["Ba", 0.9258, 0.006, 0.6073], ["O", 0.8866, 0.8473, 0.7414], ["O", 0.776, 0.6864, 0.8716], ["O", 0.3638, 0.3181, 0.7904], ["Ba", 0.6842, 0.5252, 0.788], ["Ba", 0.4214, 0.5078, 0.4357], ["Ga", 0.985, 0.0493, 0.1755], ["Ba", 0.7663, 0.7859, 0.0723], ["Ba", 0.4721, 0.2799, 0.9811], ["Ba", 0.2605, 0.9233, 0.6765], ["O", 0.6594, 0.788, 0.6878], ["O", 0.5907, 0.604, 0.337], ["O", 0.8323, 0.892, 0.4869], ["Ga", 0.3736, 0.4381, 0.697], ["Ba", 0.7416, 0.1265, 0.1211], ["O", 0.1351, 0.7874, 0.799], ["O", 0.0607, 0.7565, 0.5416], ["Ga", 0.7117, 0.535, 0.3858], ["O", 0.1447, 0.7054, 0.3163], ["O", 0.5845, 0.1056, 0.961], ["O", 0.816, 0.4125, 0.9325], ["O", 0.4207, 0.5187, 0.073], ["Ba", 0.9143, 0.2955, 0.4047], ["Ga", 0.1463, 0.0528, 0.9199], ["O", 0.1849, 0.1871, 0.881], ["O", 0.7581, 0.1046, 0.7612], ["O", 0.264, 0.1599, 0.632], ["Ga", 0.1746, 0.7585, 0.4511], ["O", 0.258, 0.8878, 0.4554], ["O", 0.2592, 0.9533, 0.906], ["Ga", 0.9129, 0.5531, 0.2422], ["Ga", 0.0047, 0.863, 0.8311], ["Ga", 0.7393, 0.4412, 0.0624], ["O", 0.5083, 0.4814, 0.6552], ["O", 0.6675, 0.3159, 0.6904], ["O", 0.3156, 0.5546, 0.7749], ["O", 0.6792, 0.1342, 0.526]]}, "structure_after_r2scan": {"lattice_angstrom": [[12.316, -0.041, 0.059], [-0.041, 12.172, -0.357], [0.059, -0.357, 12.505]], "sites_fractional": [["O", 0.29, 0.3291, 0.1061], ["Ba", 0.6419, 0.9281, 0.4533], ["O", 0.0507, 0.0206, 0.8367], ["O", 0.4725, 0.3805, 0.2653], ["Ga", 0.612, 0.3357, 0.2463], ["Ba", 0.85, 0.6967, 0.5701], ["O", 0.6442, 0.3204, 0.0982], ["Ga", 0.0395, 0.6888, 0.058], ["Ba", 0.4606, 0.9169, 0.9874], ["O", 0.4183, 0.7971, 0.779], ["O", 0.9281, 0.675, 0.1552], ["Ga", 0.3671, 0.4333, 0.1823], ["Ga", 0.2461, 0.2372, 0.772], ["Ga", 0.7572, 0.8258, 0.7944], ["O", 0.3162, 0.9499, 0.1636], ["O", 0.9322, 0.1791, 0.2289], ["Ba", 0.1484, 0.6062, 0.6522], ["Ba", 0.2242, 0.472, 0.9525], ["O", 0.5265, 0.6219, 0.8964], ["O", 0.5245, 0.0003, 0.763], ["O", 0.2946, 0.6924, 0.5028], ["O", 0.9567, 0.5957, 0.7159], ["O", 0.4642, 0.097, 0.4444], ["O", 0.0324, 0.4789, 0.2876], ["O", 0.8942, 0.1998, 0.604], ["Ba", 0.949, 0.2349, 0.8073], ["Ga", 0.3845, 0.8107, 0.466], ["O", 0.5321, 0.7289, 0.1249], ["O", 0.9998, 0.5731, 0.9471], ["O", 0.1049, 0.0654, 0.0726], ["O", 0.8745, 0.4461, 0.1266], ["O", 0.5404, 0.3264, 0.4777], ["O", 0.871, 0.9556, 0.1384], ["Ga", 0.6443, 0.0464, 0.8464], ["Ga", 0.5347, 0.5983, 0.0407], ["Ga", 0.4008, 0.6652, 0.8398], ["Ga", 0.5295, 0.8568, 0.7013], ["O", 0.2879, 0.4006, 0.5807], ["O", 0.285, 0.5238, 0.2764], ["O", 0.0831, 0.9764, 0.2599], ["Ga", 0.7502, 0.1919, 0.6364], ["O", 0.7117, 0.5141, 0.5278], ["Ba", 0.282, 0.0772, 0.3622], ["Ga", 0.62, 0.4075, 0.5749], ["O", 0.9646, 0.7781, 0.9412], ["O", 0.138, 0.8144, 0.0627], ["O", 0.6774, 0.557, 0.0429], ["O", 0.3155, 0.7115, 0.9581], ["Ga", 0.1733, 0.9476, 0.1422], ["Ba", 0.9176, 0.8281, 0.3106], ["O", 0.4598, 0.7964, 0.3415], ["Ga", 0.5764, 0.1891, 0.4185], ["Ga", 0.5816, 0.7341, 0.2697], ["Ba", 0.0969, 0.2949, 0.1638], ["O", 0.6972, 0.8257, 0.2687], ["O", 0.4616, 0.8794, 0.5742], ["Ga", 0.9449, 0.4414, 0.9908], ["Ga", 0.927, 0.6546, 0.8461], ["O", 0.1292, 0.3096, 0.7169], ["Ba", 0.3212, 0.7315, 0.1806], ["O", 0.0494, 0.3408, 0.975], ["O", 0.6241, 0.1889, 0.2808], ["Ga", 0.145, 0.5721, 0.2593], ["Ga", 0.1914, 0.2789, 0.577], ["O", 0.1439, 0.5925, 0.1122], ["O", 0.1279, 0.236, 0.4539], ["O", 0.8407, 0.6093, 0.355], ["Ga", 0.2116, 0.8094, 0.9286], ["Ba", 0.482, 0.1658, 0.6419], ["O", 0.7307, 0.4007, 0.3104], ["O", 0.6969, 0.9159, 0.9008], ["Ba", 0.9647, 0.9893, 0.5911], ["O", 0.8946, 0.8619, 0.7425], ["O", 0.7803, 0.689, 0.8493], ["O", 0.3732, 0.3239, 0.7906], ["Ba", 0.6802, 0.5111, 0.8052], ["Ba", 0.4186, 0.5086, 0.4386], ["Ga", 0.9802, 0.0463, 0.1784], ["Ba", 0.762, 0.7799, 0.0624], ["Ba", 0.4514, 0.2661, 0.986], ["Ba", 0.2696, 0.9279, 0.6869], ["O", 0.6663, 0.8043, 0.6786], ["O", 0.5904, 0.606, 0.3399], ["O", 0.8374, 0.889, 0.4885], ["Ga", 0.3768, 0.4384, 0.697], ["Ba", 0.7332, 0.1161, 0.1208], ["O", 0.1367, 0.7926, 0.8012], ["O", 0.0648, 0.7803, 0.5508], ["Ga", 0.7119, 0.5349, 0.381], ["O", 0.1347, 0.7144, 0.3175], ["O", 0.5777, 0.1004, 0.971], ["O", 0.8153, 0.3931, 0.9272], ["O", 0.4201, 0.5076, 0.0664], ["Ba", 0.9184, 0.286, 0.4155], ["Ga", 0.1603, 0.0611, 0.9333], ["O", 0.2404, 0.1801, 0.9011], ["O", 0.7438, 0.1175, 0.7643], ["O", 0.267, 0.1526, 0.6425], ["Ga", 0.171, 0.7701, 0.4513], ["O", 0.2581, 0.8988, 0.4581], ["O", 0.2638, 0.9511, 0.9185], ["Ga", 0.9113, 0.5501, 0.236], ["Ga", 0.008, 0.8737, 0.8368], ["Ga", 0.7387, 0.425, 0.0589], ["O", 0.5114, 0.4835, 0.6554], ["O", 0.6783, 0.3218, 0.6761], ["O", 0.3145, 0.5582, 0.7733], ["O", 0.6778, 0.1354, 0.5163]]}, "run_times": ["r²SCAN and HSE06 on the channel's crystal in our DFT code (8 atoms): 8 s on 16 vCPUs (Intel Xeon).", "melt, quench and vibrations of the glass with PET-MAD, 6 runs (108 atoms): 1,372 to 1,955 s each on 4 vCPUs (AMD EPYC).", "r²SCAN relaxation of the glass in our DFT code, 6 runs (108 atoms): 368 to 705 s each on 16 vCPUs (Intel Xeon).", "levels of the glass in our DFT code, once with HSE06 and twice with dielectric-dependent PBE0, 6 runs (108 atoms): 578 to 1,204 s each on 16 vCPUs (Intel Xeon).", "melt and quench of the insulator on the channel with PET-MAD, 10 runs (279 atoms): 1,288 to 1,830 s each on 16 vCPUs (AMD EPYC).", "r²SCAN relaxation of the stack in our DFT code, 10 runs (375 atoms): 251 to 563 s each on 16 vCPUs (Intel Xeon)."]}